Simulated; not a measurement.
{"formula": "La2Pd4GaSn", "space_group": "P-3m1", "property": "a calculation that gave no result", "of": {"calculation": "a search for hops in a learned potential", "settings": {"ion": "Pd", "by": "vacancy"}}, "method": {"name": "a search for hops in a learned potential, for the crystal as relaxed in r²SCAN", "program": "UPET 0.3.1, and the DFT code"}, "structure": {"cell": {"a": 4.553, "c": 9.538}, "sites": [["La", "2d", "1/3", "2/3", 0.2459], ["Pd", "2d", "1/3", "2/3", 0.5778], ["Pd", "2d", "1/3", "2/3", 0.9342], ["Ga", "1a", 0, 0, 0], ["Sn", "1b", 0, 0, 0.5]], "relaxed_in": "r²SCAN", "starting_structure": "a calculated one from the Open Quantum Materials Database"}, "ground_state": {"method": "r²SCAN", "program": "dft", "energy_above_hull_meV_per_atom": 48, "magnetic_order": "none"}, "notes_on_the_results": {"notes": ["No barrier is given for Pd by vacancies in all three directions, since the lowest path that was found between Pd's own sites needs a hop of 3.40 Å, while Ga's lie 2.70 Å from them, so that a cycle of jumps through those, which isn't tried, may be lower. So DFT had no sound path to calculate. The search ran in the learned potential PET-MAD, in a supercell of 72 atoms that repeats every 12.4 Å, with the crystal's lattice held. The vacancy and its saddles were then relaxed again in a cell of 288 atoms (18.4 Å), whose energies are given. The vacancy is lowest at Pd1. It is 0.32 eV higher at Pd2. Energies are counted from the vacancy's lowest form. The vacancy's hops are one from Pd2 to Pd2, of 2.91 Å, with its saddle at 0.99 eV; one from Pd1 to Pd1, of 4.55 Å along a, at 1.21 eV; one from Pd1 to Pd1, of 3.02 Å along ⟨−2 2 1⟩, at 1.25 eV; one from Pd1 to Pd2, of 3.40 Å along c, at 1.47 eV; one from Pd2 to Pd2, of 4.55 Å along a, at 1.48 eV. As the potential relaxes them, without DFT, the hops that it followed to a saddle cross the crystal in all three directions at 1.47 eV, which fails a check and may be far off. That figure doesn't count as a value. Every barrier, place, length and energy here, but the perfect crystal's, comes from structures that the learned potential relaxed and DFT didn't. In the supercell the potential has 1.00 eV for the saddle that limits its own easiest path, and on the same structures, with no atom moved, a second potential, PET-OMat, has 1.12 eV."]}, "run_times": {"this_calculation": ["The learned potential PET-MAD, relaxations and nudged elastic bands for a vacancy's hops, then single points of the smaller cell in PET-OMat (71 atoms, at least 5 paths, minima and saddles relaxed again with 287 atoms): 7.9 min on 16 vCPUs (Intel Xeon)."]}}